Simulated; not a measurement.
{"formula": "Tm2Ni21B6", "space_group": "Fm-3m", "property": "orbital make-up of the electronic states", "method": {"name": "r²SCAN, with Löwdin's projections of the states", "program": "our DFT code", "known_error": "In our tests on 61 crystals, our DFT code and VASP agreed within 0.05 eV on a centre and 1 point on a share nine times in ten, but another choice of orbitals often changes a share by 10 to 60% of itself, and typically moves a centre by 0.1 eV, or by 0.3 for an early metal's d and 0.7 for a metal's p."}, "notes": ["Our DFT code projects the states on free atoms' orbitals, made orthogonal by Löwdin's method, and our own script averages over energy, so counts and shares are approximate.", "A shell's centre is the mean energy of the middle 80% of its filled states, over all its element's atoms, and its marks are the means around their 10% and 90% points. Its count includes its share of the bonds, so a formally empty shell has one too.", "Energies are from the Fermi level, and states are counted down to −12 eV, or −17 for Tm 5d and B 2p. A shell may have gaps between its marks, so its centre is a mean and needn't be a level. Weight in a distant band can pull a mark far out, and the centre too.", "Densities of states are of both spins, and are converged to about 5%, except beside narrow peaks and in dips. Those at the Fermi level are averaged over about 0.1 eV, so beside a steep edge they take in its tail.", "The rest of the states lies in shells that aren't named, such as most elements' outer s, or in no orbital, as between the atoms. Most metals' empty p shells aren't projected on, so their neighbours' counts and shares take in part of that weight.", "The d shell of Tm is wide enough to take in part of the neighbours' states, so its weight in the filled states and at the Fermi level can be too high.", "The remaining notes are on the crystal's structure and ground state.", "Tm is calculated as trivalent, with its 4f electrons held in the core, so their moment and levels are left out. Its PAW file is pslibrary's, regenerated with an added f projector that was set by agreement with VASP."], "caution": "The crystal's structure or ground state is in some doubt; see the notes after the results.", "values": {"filled_shells": {"Tm 5d": {"electrons_per_atom": 2.5, "centre_eV": -3.12, "lower_mark_eV": -6.2, "upper_mark_eV": -1.2}, "Ni 3d": {"electrons_per_atom": 8.8, "centre_eV": -2.1, "lower_mark_eV": -4.1, "upper_mark_eV": -0.6}, "B 2p": {"electrons_per_atom": 2.8, "centre_eV": -4.75, "lower_mark_eV": -6.5, "upper_mark_eV": -2.3}}, "states_at_the_fermi_level_per_eV_per_atom": 0.51, "mean_states_per_eV_per_atom_in_ranges_from_the_fermi_level": {"−1.5 to 0 eV": 1.64, "−0.3 to 0 eV": 0.74, "0 to 0.3 eV": 0.57, "0 to 1.5 eV": 0.33}, "shares_at_the_fermi_level_percent": {"Ni 3d": 80, "B 2p": 8, "Tm 5d": 3, "the rest": 9}, "states_at_the_fermi_level_per_eV_per_atom_of_its_element": {"Tm 5d": 0.2, "Ni 3d": 0.57, "B 2p": 0.19}}, "structure": {"cell": {"a": 10.541}, "sites": [["Tm", "8c", 0.25, 0.25, 0.25], ["Ni", "4a", 0, 0, 0], ["Ni", "32f", 0.3873, 0.3873, 0.3873], ["Ni", "48h", 0, 0.1685, 0.1685], ["B", "24e", 0.2705, 0, 0]], "relaxed_in": "r²SCAN", "starting_structure": "a measured one from the Crystallography Open Database"}, "ground_state": {"method": "r²SCAN", "program": "our DFT code", "energy_above_hull_meV_per_atom": 0, "magnetic_order_without_4f_moments": "ferromagnetic"}, "notes_on_the_results": {"notes": ["Within 1.5 eV of the Fermi level the density of states, per eV and atom and averaged over about 0.1 eV, is highest (2.84) at −1.20 eV. It stays above half of that from −2.12 to −0.93 eV, which reaches beyond those 1.5 eV. Within 1.5 eV of the Fermi level it is lowest (0.12) at +1.30 eV.", "The remaining notes are on the crystal's structure and ground state.", "DFT often gives a metal weak moments, outside its 4f shells, that the real one lacks, so this one's may not be real. In the real crystal, ordered 4f spins can induce such weak moments, and set their order."]}, "run_times": {"this_property": ["Our DFT code, r²SCAN single point with density of states (29 atoms, 6×6×6 k-mesh, 11×11×11 k-mesh for the density of states, spin-polarised): 2.6 min on 16 vCPUs (Intel Xeon)."]}}